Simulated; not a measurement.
{"formula": "C26H18Cl6N2O2", "space_group": "P-1", "property": "spin–orbit splittings at the band edges", "method": {"name": "r²SCAN with spin–orbit coupling", "program": "dft", "known_error": "In our tests on 11 semiconductors with no atom heavier than tellurium, r²SCAN's split-off energies were typically 5% under the measured ones (in Carrier and Wei, arXiv:cond-mat/0403409), while its gaps are usually too narrow, and its spin splittings have had only one test against measurement (Sakano et al., arXiv:1205.3005)."}, "notes": ["The bands, and so the gap, were made self-consistent with spin–orbit coupling, with no atom moved.", "The crystal has an inversion, which with time reversal keeps every level twofold, so no band's spins are split.", "Coordinates of k are in the reciprocal axes of the conventional cell.", "The remaining notes are on the crystal's structure and ground state.", "In a crystal of molecules, the gap in r²SCAN+rVV10 was typically 35 to 45% narrower than by G₀W₀ in our tests."], "values": {"r²SCAN_gap_without_the_coupling_eV": 2.17, "r²SCAN_gap_with_the_coupling_eV": 2.17, "valence_top_at": "zone-boundary point k = (0, 0, 0.5)", "conduction_bottom_at": "near k = (0.21, −0.17, 0.13)", "valence_spin_splitting_meV": 0, "valence_spin_splitting_coefficient_α_eV_Å": 0, "conduction_spin_splitting_meV": 0, "conduction_spin_splitting_coefficient_α_eV_Å": 0}, "structure": {"cell": {"a": 5.529, "b": 10.137, "c": 11.918, "alpha": 71.2, "beta": 91.25, "gamma": 82.15}, "sites": [["C", "2i", 0.0135, 0.1579, 0.379], ["C", "2i", 0.0263, 0.5685, 0.6138], ["C", "2i", 0.0501, 0.3741, 0.9756], ["C", "2i", 0.1361, 0.6086, 0.9527], ["C", "2i", 0.1617, 0.382, 0.326], ["C", "2i", 0.1727, 0.7925, 0.5617], ["C", "2i", 0.1813, 0.2436, 0.324], ["C", "2i", 0.1895, 0.4821, 0.9277], ["C", "2i", 0.1904, 0.6559, 0.5572], ["C", "2i", 0.3175, 0.0659, 0.8131], ["C", "2i", 0.3266, 0.4748, 0.264], ["C", "2i", 0.3614, 0.6091, 0.2536], ["C", "2i", 0.3825, 0.4633, 0.8524], ["H", "2i", 0.0274, 0.0519, 0.375], ["H", "2i", 0.0465, 0.4608, 0.6134], ["H", "2i", 0.0867, 0.277, 0.955], ["H", "2i", 0.2411, 0.6931, 0.9154], ["H", "2i", 0.2655, 0.6803, 0.2939], ["H", "2i", 0.3042, 0.8598, 0.52], ["H", "2i", 0.3256, 0.2047, 0.2777], ["H", "2i", 0.3362, 0.6163, 0.5116], ["H", "2i", 0.3637, 0.1506, 0.8436], ["O", "2i", 0.491, 0.4286, 0.1956], ["N", "2i", 0.4553, 0.3531, 0.8202], ["Cl", "2i", 0.0068, 0.0483, 0.8353], ["Cl", "2i", 0.3694, 0.1147, 0.6594], ["Cl", "2i", 0.5063, 0.9061, 0.8951]], "relaxed_in": "r²SCAN+rVV10", "starting_structure": "a measured one from the Crystallography Open Database"}, "ground_state": {"method": "r²SCAN+rVV10", "program": "dft", "energy_above_hull_meV_per_atom": 297, "magnetic_order": "none"}, "notes_on_the_results": {"notes": ["Without the coupling, neither edge is a threefold level that lies clear of the other bands, so no split-off energy is given.", "The remaining notes are on the crystal's structure and ground state.", "Its volume ends 6% smaller than in the measured structure from which it began. The calculation leaves out thermal and zero-point expansion."]}, "run_times": {"this_property": ["r²SCAN single point, 2 runs (54 atoms): 15 s (20 k-points) and 41 s (72 k-points) on 16 vCPUs (Intel Xeon).", "r²SCAN single point with band energies, 2 runs (54 atoms, 20 k-points): 31 s (bands at 46 k-points) and 70 s (bands at 87 k-points) on 16 vCPUs (Intel Xeon).", "r²SCAN+SOC single point with band energies (54 atoms, 20 k-points, with a search for the band edges over many further k-points): 80 s on 16 vCPUs (Intel Xeon).", "Together these used 63 vCPU-minutes."]}}